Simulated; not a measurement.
{"formula": "Sr2ZnMoN4", "space_group": "Pmmn", "property": "lattice thermal conductivity", "of": {"temperature_K": 300}, "method": {"name": "harmonic phonons by finite displacements in r²SCAN", "program": "Our DFT code for the forces and phonopy 4.13 for the interpolation, with our own scripts for the force constants and sums", "known_error": "In our tests of r²SCAN, 11 of 136 crystals with a measured structure had an imaginary mode, and in 7 crystals whose lowest mode was at 20i to 73i cm⁻¹, VASP's lay within 9 cm⁻¹ of it."}, "notes": ["Wavevectors q are in the reciprocal axes of the conventional cell.", "The remaining notes are on the crystal's structure and ground state.", "The gap in r²SCAN is typically 20 to 30% too narrow, by our tests."], "values": {"conductivity_W_per_m_K": null}, "structure": {"origin_choice": 2, "cell": {"a": 5.843, "b": 6.991, "c": 6.164}, "sites": [["Sr", "4e", 0.25, 0.0002, 0.2409], ["Zn", "2a", 0.25, 0.25, 0.7851], ["Mo", "2b", 0.25, 0.75, 0.8017], ["N", "4e", 0.25, 0.5183, 0.6475], ["N", "4f", 0.5026, 0.25, 0.0133]], "relaxed_in": "r²SCAN", "starting_structure": "a calculated one from the Alexandria database"}, "ground_state": {"method": "r²SCAN", "program": "our DFT code", "energy_above_hull_meV_per_atom": 21, "magnetic_order": "none"}, "notes_on_the_results": {"notes": ["No conductivity was calculated, since the Boltzmann equation needs every phonon to be real.", "There are imaginary modes at 1 of the 8 wavevectors that were calculated. The lowest calculated mode is 42i cm⁻¹ at q = (0, 0, 1/2). It has 40% of its kinetic energy on Sr, 27% on Mo, 17% on Zn and 17% on N, and moves the atoms mostly along b. So the crystal would distort at 0 K, unless zero-point motion prevents it. Heat can make such a structure stable, which harmonic phonons can't show."]}, "run_times": {"this_property": ["Our DFT code, r²SCAN single point (16 atoms, 128 k-points): 25 s on 4 vCPUs (AMD EPYC).", "Our DFT code, r²SCAN single point, 66 runs: from 10 s (16 atoms, 128 k-points) to 37 s (32 atoms, 64 k-points) on 16 vCPUs (AMD EPYC), summing to 28 min.", "Our DFT code, r²SCAN DFPT permittivity and Born charges with their ground state (16 atoms, 72 k-points, further k-points of its own for the field's response): 20 s on 16 vCPUs (AMD EPYC).", "phonopy, phonon spectrum and thermal properties from given force constants (16 atoms): 4 s on 4 vCPUs (AMD EPYC).", "phonopy, phonon density of states from given force constants (16 atoms): 3 s on 4 vCPUs (AMD EPYC).", "Together these used 7.6 vCPU-hours."]}}